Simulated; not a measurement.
{"formula": "La3Rh4Ga4", "space_group": "C2/m", "property": "Bader charges", "method": {"name": "r²SCAN, with Bader's analysis of the density", "program": "our DFT code", "known_error": "In our tests on over 100 crystals, our DFT code's and VASP's mean charges of an element differed by 0.01 e in the median, and by about 0.3 e at most, in perchlorates, where our DFT code's match a calculation with all the electrons."}, "notes": ["Sites are numbered by element in the order of the structure's list, and are given only where an element's atoms differ by 0.05 e or more.", "A Bader charge is not an oxidation state: in a salt it's usually smaller, and in an alloy it also counts how the atoms share the space.", "Our own script averages the atoms' charges, and gives any maximum of the density on a bond between two like atoms of a non-metal or metalloid to those atoms.", "Electrons between the atoms, as in an electride, count as an atom's unless the density has a maximum there."], "structure": {"cell": {"a": 25.068, "b": 4.235, "c": 4.385, "beta": 99.31}, "sites": [["La", "2a", 0, 0, 0], ["La", "4i", 0.1514, 0, 0.6604], ["Rh", "4i", 0.2508, 0, 0.2507], ["Rh", "4i", 0.4017, 0, 0.9086], ["Ga", "4i", 0.2997, 0, 0.7958], ["Ga", "4i", 0.448, 0, 0.4515]], "relaxed_in": "r²SCAN", "starting_structure": "a calculated one from the Alexandria database"}, "values": {"mean_charges_e": {"La": 1.55, "Rh": -1.04, "Ga": -0.12}, "charges_of_unlike_sites_e": {"La1": 1.48, "La2": 1.59, "Rh1": -0.84, "Rh2": -1.25, "Ga1": 0.16, "Ga2": -0.4}, "mean_basin_volumes_Å3": {"La": 22.2, "Rh": 22.9, "Ga": 17.9}}, "ground_state": {"method": "r²SCAN", "program": "our DFT code", "energy_above_hull_meV_per_atom": 45, "magnetic_order": "none"}, "run_times": {"this_property": ["Our DFT code, r²SCAN single point with Bader charges (11 atoms, 400 k-points): 26 s on 16 vCPUs (Intel Xeon)."]}}